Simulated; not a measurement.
{"formula": "Rb3CeSm3Se8", "space_group": "R-3m", "property": "band gap", "method": {"name": "HSE06, without phonons or spin–orbit coupling", "program": "our DFT code", "known_error": "In our three tests on gaps that end in an empty f level, HSE06 without spin–orbit coupling lay 0 to 1.1 eV above the measured optical gap."}, "notes": ["Real 4f levels can lie within the gap, and absorb light below it.", "Coordinates of k are in the reciprocal axes of the conventional cell.", "The remaining notes are on the crystal's structure and ground state.", "Sm is calculated as trivalent, with its 4f electrons held in the core, so their moment and levels are left out. Its PAW file is pslibrary's, regenerated with an added f projector that was set by agreement with VASP.", "r²SCAN leaves the 4f electron of trivalent Ce at the Fermi level, which can make an insulator a metal. A partly filled 4f shell has several states in r²SCAN, and a calculation can end in one that is up to 0.1 eV per atom above the lowest. Sm's empty 4f level may really lie below the conduction band, and narrow the gap."], "caution": "The crystal's structure or ground state is in some doubt; see the notes after the results.", "structure": {"cell": {"a": 8.483, "c": 23.999}, "sites": [["Rb", "9d", 0.5, 0, 0.5], ["Ce", "3a", 0, 0, 0], ["Sm", "9e", 0.5, 0, 0], ["Se", "6c", 0, 0, 0.2666], ["Se", "18h", 0.1638, 0.8362, 0.0652]], "relaxed_in": "r²SCAN+rVV10", "starting_structure": "a calculated one from the Alexandria database"}, "values": {"band_gap_eV": 1.99, "gap_type": "indirect", "valence_top_at": "Γ", "conduction_bottom_at": "zone-boundary point k = (0, 0, 1.5)", "least_direct_gap_eV": 2.06, "least_direct_gap_at": "zone-boundary point k = (0, 0, 1.5)"}, "ground_state": {"method": "r²SCAN+rVV10", "program": "our DFT code", "energy_above_hull_meV_per_atom": 29, "band_gap_eV": 1.1, "magnetic_order_without_the_4f_moments_of_Sm": "none"}, "notes_on_the_results": {"notes": ["The remaining notes are on the crystal's structure and ground state.", "Its Ce comes out tetravalent, with no moment, which is doubtful in a compound without N, O, F or Cl: in our tests Ce was trivalent in all 30 such compounds that had a gap and a measured structure, though most of their formulas ask for that. So the real crystal, if it exists, may have moments on Ce, and then a narrower gap or none, whatever the method's usual error."]}, "run_times": {"this_property": ["Our DFT code, HSE06 single point with band energies (15 atoms, 50 k-points, bands at 2 k-points): 7.0 min on 16 vCPUs (Intel Xeon)."]}}